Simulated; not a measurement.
{"formula": "Sr3MnSn2O9", "space_group": "P-3m1", "property": "magnetic ground state among collinear orders", "method": {"name": "r²SCAN+U (U = 1.7 eV on Mn)", "program": "dft", "known_error": "On oxides and halides with a U in our tests, it told rightly whether a magnet has a net moment or is an antiferromagnet in 158 of 184, missed measured ordered moments by 0.3 μB on average, and gave an order to 10 of 11 that really have none. Its competing phases and elements may have used one too. Put on one zero, their energies agreed within 0.13 meV per atom in nine of ten, but about one magnetic run in fifty ended in another state."}, "notes": ["The moments are spins alone, and a site's is that within a sphere whose radius is about 0.4 of its atom's shortest bond.", "The values with spin–orbit coupling rest on a further run, with no atom moved and the spins started along c. All the others leave it out.", "In our tests on oxides, the gap in r²SCAN with a U missed measured ones by 0.5 eV on average, and was about as often too wide as too narrow.", "The nearest spins form triangles, whose three spins can't all be opposed. So a non-collinear order, which this search leaves out, may be lower."], "caution": "Some of these results are doubtful; see the notes after them.", "structure": {"cell": {"a": 5.617, "c": 6.883}, "sites": [["Sr", "1a", 0, 0, 0], ["Sr", "2d", "1/3", "2/3", 0.3381], ["Mn", "1b", 0, 0, 0.5], ["Sn", "2d", "1/3", "2/3", 0.8263], ["O", "3e", 0.5, 0, 0], ["O", "6i", 0.1606, 0.8394, 0.6588]], "relaxed_in": "r²SCAN+U (U = 1.7 eV on Mn)", "starting_structure": "a calculated one from the Alexandria database"}, "values": {"magnetic_order": "antiferromagnetic", "kind_of_order_is_decided_in_this_method": true, "net_moment_μB_per_formula_unit": 0.0, "site_moments_μB": {"Mn": [2.6, -2.6]}, "with_spin_orbit": {"sizes_of_spin_moments_μB": {"Mn": 2.6}}, "without_it_on_the_same_k_points": {"sizes_of_spin_moments_μB": {"Mn": 2.6}}, "list_of_orders": [{"order": "the ground state's order (spins opposed in 2/3 of the Mn–Mn pairs at 5.62 Å and none at 6.88 Å)", "energy_meV_per_magnetic_atom": -4.3}, {"order": "spins opposed in 2/3 of the Mn–Mn pairs at 5.62 Å and all at 6.88 Å", "energy_meV_per_magnetic_atom": -4.0}, {"order": "parallel spins", "energy_meV_per_magnetic_atom": 0}, {"order": "spins opposed in none of the Mn–Mn pairs at 5.62 Å and all at 6.88 Å", "energy_meV_per_magnetic_atom": 0.1}]}, "ground_state": {"method": "r²SCAN+U", "program": "dft", "energy_above_hull_meV_per_atom": 42}, "notes_on_the_results": {"notes": ["By their coarse meshes of k-points, the list's energies can be several meV off.", "Spins are opposed in 2/3 of the Mn–Mn pairs at 5.62 Å and in none at 6.88 Å. The spins form alternating (100) layers, 4.9 Å apart.", "This is the lowest state found from five collinear starts. The list's distances and energies, per Mn, are from rougher runs with fewer k-points, on the structure relaxed from parallel spins. With the full k-points, and relaxed only where that promised a gain, this state lies 4.3 meV per Mn below parallel spins. Relaxing this order promised next to no gain, so its structure is the one to which the parallel start relaxed. The list leaves out the state without moments, which lies at +3201."]}}